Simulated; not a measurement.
{"material": "amorphous Si₆₀Al₄₀ oxynitride with 5% N", "nominal_atomic_percent": {"Al": 14.51, "N": 3.19, "O": 60.53, "Si": 21.77}, "how_its_cells_were_made": "The learned potential PET-MAD-S 1.6 cooled 6 melts of about 102 atoms (starting temperature 3300 to 4300 K) at 74 to 95 K/ps, with its pressure corrected to DFT's, to 45% of their starting temperature, and then to 300 K in a few ps. VASP, in r²SCAN+rVV10 without spin, then relaxed each glass's atoms and volume at 0 K. Springs kept the hot anions from pairing. So fast a quench leaves more disorder than a real glass has, and the composition may really crystallise or unmix.", "cells": 6, "density": {"method": "The volume that VASP's r²SCAN+rVV10 gave after the learned potential's quench.", "known_error": "It was 4% from the measured density (root mean square) in 45 oxide glasses and dense films.", "g_per_cm3": 2.52}, "thermal_conductivity": {"method": "Calculated by the harmonic theory of Allen and Feldman, in r²SCAN+rVV10 without spin, by our plane-wave PAW DFT code. That relaxed each cell's atoms again at its volume, to 0.003 eV/Å, and found its force constants by perturbation theory, at 500 eV and Γ. They were interpolated to 4×4×4 wavevectors, with the long-ranged forces of the Born charges. A mode's diffusivity sums its couplings to the others by the heat flux, and we gave that sum's delta function a Gaussian's standard deviation of 1.5 to 1.6 meV, which is four spacings of the lower half of the modes. The modes have Bose–Einstein statistics, and the structure is frozen at every temperature. Anharmonicity, the long free paths of sound waves, any electrons' heat and a film's interfaces are left out.", "known_error": "It usually reads low, and it failed its check on films. For about 55 bulk oxide glasses at room temperature, it gave a median 0.8 of the measured value, and 0.65 to 1.1 for eight in ten. About a quarter of those were measured as diffusivities, which we multiplied by our own heat capacities. For 19 oxide and nitride films the median was 0.8 too, but that range was 0.5 to 1.6, and it predicted the changes between one laboratory's films no better than assuming none. In–Zn and In–Ga–Zn oxides read 0.45 to 0.75, and no oxide of Hf or Zr could be checked. Other temperatures are nearly unchecked, and the cold values can be much lower still, as Si₃N₄'s was at 100 K.", "numerical_tests": "In tests on three to fourteen oxide cells each, other k-points, a higher cutoff or HSE06 moved the value at 300 K by under 2%. Twice the atoms moved Al₂O₃'s by 2%, and SiO₂'s by −1 ± 8%. VASP's force constants, with our own sum, agreed within 3% in two cells.", "cautions": ["Some of these results are doubtful; see the notes after them."], "at_300_k_w_per_m_k": 0.991, "its_standard_error_over_the_cells": 0.02, "by_cell_at_300_k_w_per_m_k": {"1": 1.04, "2": 1.03, "3": 1.02, "4": 0.988, "5": 0.89, "6": 0.981}, "thermal_diffusivity_at_300_k_mm2_per_s": 0.523, "by_temperature_w_per_m_k": {"100 K": 0.452, "150 K": 0.655, "200 K": 0.803, "250 K": 0.911, "300 K": 0.991, "400 K": 1.1, "500 K": 1.17, "600 K": 1.21}, "notes_on_the_results": {"cautions": ["In cells 3 and 4, some interpolated modes away from Γ are imaginary, and are left out."]}}, "minimum_thermal_conductivity": {"method": "Cahill and Pohl's formula, for comparison, with the speeds of sound from Voigt's averages of VASP's r²SCAN+rVV10 elastic constants. For those a learned potential proposed how the ions follow a strain.", "known_error": "For about 75 oxides and nitrides, the value at 300 K was a median 1.0 times the measured one, and 0.7 to 1.6 for eight in ten. Such cells' Young's moduli average about a fifth under the measured ones, so the speeds are probably a tenth low.", "longitudinal_and_transverse_speeds_km_per_s": [6.53, 3.78], "at_300_k_w_per_m_k": 1.2, "at_high_temperature_w_per_m_k": 1.4}, "thermodynamics": {"method": "Our harmonic sums over the same r²SCAN+rVV10 modes of our DFT code, at constant volume.", "known_error": "They weren't checked against measurements. They leave out anharmonicity, expansion, the glass transition and the configurational entropy.", "heat_capacity_j_per_g_k": {"100 K": 0.251, "150 K": 0.409, "200 K": 0.545, "250 K": 0.659, "300 K": 0.753, "400 K": 0.893, "500 K": 0.986, "600 K": 1.05}, "vibrational_entropy_at_300_k_j_per_k_and_mole_of_atoms": 13.8, "zero_point_energy_mev_per_atom": 99.9}, "vibrations": {"method": "Our sums over the same harmonic r²SCAN+rVV10 modes and Allen–Feldman diffusivities of our DFT code, with the cells pooled. A participation ratio is 1 where all atoms share a mode's energy equally.", "known_error": "They weren't checked against measurements. In four cells of various glasses, VASP's wavenumbers agreed within about 5 cm⁻¹ (root mean square). So small a cell describes the lowest band poorly, and overstates a localised mode's participation ratio.", "columns": ["per cent of the modes", "their mean diffusivity in mm²/s", "per cent of the conductivity at 300 K", "their mean participation ratio at Γ", "per cent of the infrared intensity at Γ, by the Born charges of every cell"], "by_wavenumber_per_cm": {"0 to 100": [4.4, 1.036, 14.3, 0.44, 0.2], "100 to 200": [11.7, 0.719, 25.3, 0.49, 0.8], "200 to 300": [12.9, 0.606, 21.9, 0.47, 2.2], "300 to 400": [13.5, 0.483, 16.4, 0.48, 5.4], "400 to 500": [11.3, 0.368, 9.1, 0.46, 9.3], "500 to 600": [7.6, 0.341, 4.7, 0.38, 5.7], "600 to 700": [7.4, 0.334, 3.7, 0.33, 8.3], "700 to 800": [7.6, 0.251, 2.3, 0.27, 10.6], "800 to 900": [5.6, 0.161, 0.9, 0.17, 10.6], "900 to 1000": [4.3, 0.111, 0.3, 0.09, 11.5], "1000 to 1100": [6.8, 0.188, 0.7, 0.16, 20.0], "1100 to 1200": [5.5, 0.271, 0.6, 0.15, 12.9], "1200 to 1300": [1.4, 0.17, 0.1, 0.05, 2.5]}}, "dielectric_response": {"method": "Perturbation theory in r²SCAN+rVV10 by our DFT code, on a shifted 2×2×2 mesh, with the ions' part from the harmonic modes at Γ. One soft mode can dominate that part in a cell, so these are medians over every cell.", "known_error": "These weren't themselves checked against measurements. In 356 oxide cells both constants were a median 2% above those of a method in VASP, whose static constant erred by about 25% against measured oxides. That one was 1.6 to 1.8 times too high for five of nine films with much La or Zr, and only 0.4 to 0.6 of the four highest measured constants, those of Nb₂O₅, SrTa₂O₆, LaLuO₃ and a bismuth borate.", "electronic_dielectric_constant": 2.41, "static_dielectric_constant": 5.27, "mean_born_charges_e": {"Al": 2.7, "N": -1.99, "O": -1.68, "Si": 3.18}}, "run_times": ["r²SCAN+rVV10 relaxation, perturbation theory with a field and Allen–Feldman sums in our DFT code, 6 runs (99 to 102 atoms): 379 to 517 s each on 16 vCPUs (AMD EPYC)."]}